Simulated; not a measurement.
{"film": "amorphous In–Ga oxide (In:Ga = 2:1)", "defect": "an added O₂ molecule", "method": "Plane-wave PAW DFT in our DFT code, at the one k-point (¼, ¼, ¼) and at the film's own fixed lattice. r²SCAN found the structures, with the middle of a smooth cutoff at 330 eV in the searches and then at 540 eV. HSE06, DD-PBE0 and HISS are single points at those structures, at 510 eV. DD-PBE0 has 1/ε∞ = 0.259 of exact exchange, by the film's calculated ε∞, and HISS is a double range-separated hybrid. An even number of electrons was relaxed without spin, and then tested for a lower magnetic state in r²SCAN, but not in the hybrids. \"HSE06, relaxed\" is no single point, but has each structure converged again in HSE06. At each charge DFT relaxed starting structures about the site. Where a first round of those gave a form of the wanted sort, with an even number of electrons, a learned potential proposed more. The lowest form of that sort was taken, which needn't be the lowest in the cell. Where hops were searched, it then settled, step by step, into any lower minimum that it reaches with its charge kept, either over less than 0.2 eV or, if that minimum is no hop away, by a way no higher than its lowest hop. The film wasn't annealed about it. The two added O stay bonded: as a molecule at 0, a superoxide at −1 and a peroxide at −2. Unlike other even forms, the molecule was relaxed with spin, as a triplet, and has to keep at least 1.4 of its spin of 2 on its own atoms. Two separate added O may lie lower, and so may the charge −4, as two oxide ions. The first starts lay within about 3.5 Å of the chosen O, and were followed wherever they relaxed to. No dispersion correction was added, which would lower a molecule's energy in the film. Its turning and rattling are treated as harmonic vibrations, which is crude in a wide void. A hop moves the defect by over 1.5 Å, or changes which anions are bonded to each other. It keeps its charge all the way, and in r²SCAN has a barrier back of at least 0.15 eV. Ways on which the charge leaves for a band weren't aimed at, and don't count. A hop may only cross the void that it's in, and leaving that can take several times as much, so the lowest doesn't show how mobile it is. It starts beside its cell's widest void, so the barriers to leaving that are probably higher than those between narrower places. Only the triplet's moves to other voids were aimed at, and at most sites only to those in which the molecule has at least 1.6 of its spin. That shuts out narrow voids, and any where it shares its spin with the film's O. A way counts if it keeps 1.4 at every minimum, though it may have less at a saddle. Splitting, or bonding to the film's O as a singlet, may be easier. A hop's barrier is r²SCAN's highest saddle over the start, with no zero-point energy or correction for images. Where it has several, those within 0.1 eV of that one were tested too, and some lower ones, as where its prefactor is large. Its rate adds the waiting time over any of them that lengthens the wait by a quarter or more in some method. An untested one may still be the slowest. A rate is along that one way, and counts no time in any minimum but the start. A hop's end may fall further. A single hop may be undone, so these aren't the activation energies of diffusion. Rates are from harmonic transition-state theory with quantum modes and no thermal expansion, times Skodje and Truhlar's tunnelling factor for a parabolic barrier. A prefactor is one saddle's rate divided by exp(−barrier/kT), so it includes the zero-point energy, which the barrier leaves out. Every method's rate has r²SCAN's prefactor, in which any other mode within 15 cm⁻¹ of zero counts as 15. A hop is a site's lowest of its sort in r²SCAN, even where the defect would sooner ionise. A site has no value where none of that sort was converged, and may have none where its search suggests a lower one, so those that have one needn't be typical. Nor has it one in a method in which the hop is shallow, with a filled level at its start or a counted saddle over the conduction edge or within 0.3 eV of it. Of a site's hops that end with the same sort of bonds among anions, only the lowest counts, and none does where a lower way was left unjoined. Two sites that lead to one form and hop count once. Each quantity is over the sites that have it in all the methods shown, if there are at least four, and a method that lacks over a fifth of its sites isn't shown. Any groups are by the metals about the defect's anion at the start.", "film's_making": "The film is modelled by 8 cubic, periodic and stoichiometric cells of 180 atoms, with no surface and no hydrogen of their own. A learned potential cooled each from a melt, at 10 K/ps from 1,900 to 700 K, at no pressure. r²SCAN relaxed the cells to zero pressure, though a cube keeps a shear stress of about 1 GPa, and aged them: it put a vacancy (neutral, and +2) or a proton at each O, or a hydride beside each metal atom, relaxed, undid that and relaxed again, and kept any form that was over 0.04 eV lower with no O–O or metal–metal bond. A wider search can still find lower ones. A sputtered or ALD film isn't made so, and its structure may differ.", "known_errors": {"hops": "At 14 sites of seven such defects in two compositions, r²SCAN's search was repeated with about twice the starts and paths. Two, of F and Cl in an O's place, found lower starts and hadn't ended. Of the others' 14 lowest barriers, eight stayed within 0.05 eV, and six fell, by 3 to 23%, so a lower hop is often missed. Converged again in cells four times as large, in r²SCAN at the lower cutoff, 13 barriers moved by 0.06 eV (root mean square; 4% of their mean), and one of them by about 20%. Another, which moves 26 atoms, didn't converge there. At the same structures, 94 r²SCAN barriers, none of them O₂'s, differed in VASP by 0.05 eV (root mean square; 4% of their mean), and the oxide ion's by 9%. Against the RPA at the same structures, 131 barriers of F, Cl, N₂ and the oxide ion differed by 8% in r²SCAN, 4% in HSE06, 5% in DD-PBE0 and 14% in HISS (root mean squares, over their mean of 1.3 eV). These defects' prefactors weren't tested, and nor was the harmonic approximation."}, "lab_check": {"hops": "We know of no measured barrier or rate that is surely this defect's, so these values are unchecked."}, "density_g/cm³": 6.44, "sites": "8 in 8 cells, each an O that was chosen beside its cell's widest void", "sites_at_which_a_hop_was_found,_by_charge": {"0": 3}}